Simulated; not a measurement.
{"series": "Crystals of La with 3 ligands bound by 2 N", "what_changes": "the ligands, or the crystal's form", "about": "These values are gathered from the members' own records, and the series may have further members that aren't given here. A pair of members is compared in the methods that have both. The methods disagree on it if two put it in opposite orders, each by more than any stated margin, and it's otherwise too close to tell if one is within that margin. Signs are counted likewise. A percentage is null where the mean size is within the margin. Agreement between methods doesn't show that they're right.", "quantities": [{"quantity": "the static energy of sublimation, in kJ/mol", "methods_and_checks": ["Plane-wave PAW DFT in VASP 6.6.1, at 520 eV, without spin–orbit coupling. rev-vdW-DF2 relaxed the crystal, with its cell and in its starting symmetry unless a mode at Γ proved clearly unstable, and the free molecule. r²SCAN-D4, r²SCAN+rVV10 and, in all but the dearest crystals, PBE0-D4 are single points on those structures. The compound is taken to stay this crystal and to evaporate whole: melting, other crystal forms, the loss of a ligand and decomposition weren't calculated, so a value doesn't show that it can be sublimed. In a check against measurements, rev-vdW-DF2 met our marks for enthalpies and temperatures, but missed our mark for changes between like compounds. They're mostly halides, carbonyls, cyclopentadienyls and β-diketonates, with no amide or alkoxide. Some vibrations, single points and gases' shapes were redone after its first scores. On 69 measured crystals the enthalpy's mean error was 13% in rev-vdW-DF2, 13% in r²SCAN-D4, 19% in r²SCAN+rVV10 and 11% in PBE0-D4, with biases of +8%, +3%, +17% and +3%. Part of that is the measurements', as two of one compound differ by 13% on average, in the 39 that have several. In rev-vdW-DF2 the change between 92 like pairs was off by 14 kJ/mol (81% of its mean size), with the right sign in 40 of the 53 changes of 10 kJ/mol or more. On 29, the kelvins at which a measured pressure is reached were off by 8%, 12%, 8% and 12%, in that order of methods, and the pressures by a mean 1.0, 1.6, 1.0 and 1.7 powers of ten. For the 16 metal-organics, hypothetical packings included, log10 of the calculated pressure over the measured one averaged +1.2, +1.9, +0.1 and +2.4, and 9 M(acac)3's entropies of sublimation were 12 to 20% too high, which r²SCAN+rVV10's high enthalpies offset. Hypothetical packings were off by 24% in 25 enthalpies and 15% in 6 temperatures, in rev-vdW-DF2. The worst temperature, ZrBr4's, was off by -44%."], "members": [{"member": "La(C8H17N2)3 (C8H17N2 is CC[N-]C(C)=NC(C)(C)C) in P2_1/c, hypothetical, packed as its analogue in COD 4331683", "rev-vdW-DF2": 157.1, "r²SCAN-D4": 138.8, "r²SCAN+rVV10": 162.9, "PBE0-D4": 128.5}, {"member": "La(iPr-guan)3 (iPr-guan is CC(C)N=C(N(C)C)[N-]C(C)C) in C2/c, hypothetical, packed as its analogue in COD 7048298", "rev-vdW-DF2": 154.5, "r²SCAN-D4": 136.1, "r²SCAN+rVV10": 162.7, "PBE0-D4": 124.4}, {"member": "La(C12H19N2)3 (C12H19N2 is CC(C)N=C(C#CC1CC1)[N-]C(C)C) in P-1, hypothetical, packed as its analogue in COD 7054823", "rev-vdW-DF2": 201.6, "r²SCAN-D4": 174.6, "r²SCAN+rVV10": 202.9, "PBE0-D4": 168.9}, {"member": "La(C12H24N3)3 (C12H24N3 is CC(C)N=C([N-]C(C)C)N1CCCCC1) in P-1, hypothetical, packed as its analogue in COD 4131936", "rev-vdW-DF2": 187.7, "r²SCAN-D4": 162.4, "r²SCAN+rVV10": 194.6, "PBE0-D4": 151.9}, {"member": "La(C13H28N3)3 (C13H28N3 is CC(C)N=C([N-]C(C)C)N(C(C)C)C(C)C) in P2_1/c, hypothetical, packed as its analogue in COD 4131937", "rev-vdW-DF2": 184.6, "r²SCAN-D4": 156.1, "r²SCAN+rVV10": 191.7, "PBE0-D4": 143.3}], "agreement": {"margin": 2.0, "all methods": {"on_each_member's_sign": {"agree": 5, "disagree": 0}, "on_each_pair's_order": {"agree": 9, "disagree": 0, "too_close_to_tell": 1}}, "r²SCAN-D4 against rev-vdW-DF2": {"on_each_member's_sign": {"agree": 5, "disagree": 0}, "on_each_pair's_order": {"agree": 10, "disagree": 0}, "mean_difference": -23.5, "mean_absolute_difference_as_percent_of_the_mean_size": 13.3, "mean_absolute_difference_in_changes_between_members_as_percent_of_their_mean_size": 23.2}, "r²SCAN+rVV10 against rev-vdW-DF2": {"on_each_member's_sign": {"agree": 5, "disagree": 0}, "on_each_pair's_order": {"agree": 9, "disagree": 0, "too_close_to_tell": 1}, "mean_difference": 5.86, "mean_absolute_difference_as_percent_of_the_mean_size": 3.3, "mean_absolute_difference_in_changes_between_members_as_percent_of_their_mean_size": 12.1}, "PBE0-D4 against rev-vdW-DF2": {"on_each_member's_sign": {"agree": 5, "disagree": 0}, "on_each_pair's_order": {"agree": 10, "disagree": 0}, "mean_difference": -33.7, "mean_absolute_difference_as_percent_of_the_mean_size": 19.0, "mean_absolute_difference_in_changes_between_members_as_percent_of_their_mean_size": 24.9}}}]}